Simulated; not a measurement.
{"formula": "YNiGe3", "space_group": "I4mm", "property": "plasma frequency and Fermi velocity", "method": {"name": "r²SCAN", "program": "The DFT code and BoltzTraP2 26.3.1", "known_error": "In our tests on 28 metals, its plasma frequencies missed the measured ones by 13% in the median and were mostly too high, most of all in the magnets Fe and FeSn, at 1.7 and 2.6 times the measured."}, "notes": ["BoltzTraP2 interpolated the bands from 210 irreducible k-points. The sums over the Fermi surface are at 300 K, without spin–orbit coupling. The plasma frequency is Drude's, unscreened. All electrons are taken to have one mean free path λ, which isn't calculated. Correlations that make electrons heavier are left out."], "values": {"plasma_frequency_eV": 4.76, "rms_fermi_velocity_1e5_m_per_s": 9.02, "resistivity_times_mean_free_path_1e-16_ohm_m2": 20.1, "lowest_plasma_frequency_eV": 2.59, "highest_plasma_frequency_eV": 5.54, "resistivity_times_mean_free_path_along_best_axis_1e-16_ohm_m2": 15.2, "resistivity_times_mean_free_path_along_worst_axis_1e-16_ohm_m2": 56.0}, "structure": {"cell": {"a": 4.318, "c": 9.539}, "sites": [["Y", "2a", 0, 0, 0], ["Ni", "2a", 0, 0, 0.3336], ["Ge", "2a", 0, 0, 0.5725], ["Ge", "4b", 0, 0.5, 0.2369]], "relaxed_in": "r²SCAN", "starting_structure": "a guess, made by putting other elements into another crystal's structure, and relaxing or resizing it with learned potentials"}, "ground_state": {"method": "r²SCAN", "program": "dft", "energy_above_hull_meV_per_atom": 111, "magnetic_order": "none"}, "notes_on_the_results": {"notes": ["The plasma frequency is 5.54 eV in the ab plane and 2.59 along c, with a root mean square of 4.76. On their own k-mesh, these sums have 0.19 states per eV and atom at the Fermi level.", "The resistivity times λ is 15.2 × 10⁻¹⁶ Ω m² in the ab plane and 56.0 along c, with a harmonic mean of 20.1.", "The remaining notes are on the crystal's structure and ground state.", "The crystal lies 111 meV per atom above another structure of this formula, one from the Materials Project in space group Cmmm."]}, "run_times": {"this_property": ["r²SCAN single point with band energies, 3 runs (5 atoms, 512 k-points): from 9 s (bands at 89 k-points) to 19 s (bands at 320 k-points) on 4 vCPUs (AMD EPYC), summing to 44 s.", "BoltzTraP2, band interpolation and Boltzmann transport, 2 runs (5 atoms, 5 bands): 8 s (89 irreducible k-points) and 8 s (210 irreducible k-points) on 4 vCPUs (Intel Xeon).", "Together these used 4.0 vCPU-minutes."]}}